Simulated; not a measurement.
{"reaction": "Cu(acac)(N2) → Cu(acac) + N2", "what": "Loss of N2 from (acetylacetonato)(dinitrogen)copper as a neutral molecule, in the gas", "ligands": {"acac": "acetylacetonato", "N2": "dinitrogen"}, "about": "Each species is calculated as one uncharged molecule in vacuum, in its lowest form found, whatever its form in a real solid, liquid or vapour. Molecules are chosen to fill series, and some have never been made.", "series": ["Loss of L from Cu(acac)L as a neutral molecule, in the gas", "Loss of N2 from Cu(N2)Z as a neutral molecule, in the gas"], "method": {"program": "The DFT code, in Gaussian basis sets, with all electrons and scalar relativity (X2C).", "structures": "Shapes, conformers and spins were searched with the learned potential OrbMol-v2. The lowest few of each spin were then relaxed in PBE0-D3(BJ), which also gave the harmonic vibrations. That used x2c-TZVPPall on C and H, and the energies' basis on other atoms.", "energies": "Single points on those structures, each with a search for lower electronic states, in x2c-TZVPPall (quadruple zeta from K on) with added diffuse functions, and with no counterpoise correction. Open shells are unrestricted, and so is a singlet where that lowers it. Each species has the spin that is lowest in ωB97M-V, which is the main method. ωB97M(2) is a double hybrid. Its second-order term can fail badly for a partly filled d shell, above all in the first row.", "CCSD(T)": "On restricted Hartree–Fock orbitals, in x2c-TZVPPall, plus MP2's change on going to x2c-QZVPPall with added diffuse functions. Hf to Hg instead have cc-pwCVTZ-PP and cc-pwCVQZ-PP, with core potentials. The valence is correlated, with any shells just under it, and the rest is frozen. It isn't extrapolated to a complete basis.", "thermal_terms": "An ideal gas at 1 bar, of rigid rotors with PBE0-D3(BJ)'s unscaled harmonic vibrations. The entropy of modes under about 100 cm⁻¹ is damped by Grimme's formula. Only one conformer counts, so entropies and free energies of floppy molecules are rough. All the methods share these terms, and the spin–orbit shift.", "charges_and_bond_orders": "Intrinsic charges and spin populations come from the DFT code's own form of intrinsic atomic orbitals, and bond orders are Wiberg–Mayer indices in similar orbitals.", "spin_orbit_coupling": "Only degenerate radicals' first-order lowering is counted, from their PBE0 orbitals, or for a free atom from the DFT code's built-in PBE atom."}, "check_against_measurements": "On 25 measured binding enthalpies of neutral ligands (mostly CO on transition metals, and amines and ethers on group 13), ωB97M-V is off by a mean of 13 kJ/mol (12%), and misses the marks that were set beforehand. Its changes between like molecules are 52% off, and 23 of the 27 clear ones have the right sign. The other methods' mean errors are PBE0-D3(BJ) 14% (a miss), r²SCAN-D4 17% (a miss), ωB97M(2) 27% (a miss), CCSD(T) 9.9% on 18. CCSD(T)'s leaves out 2 cases with a free Cu atom or opposed spins, withheld by a rule made after this check showed that such values can be far off.", "check_of_the_search": "Of 139 random reactions that were searched again, with 2.5 times the effort and other random starts, 0 of 263 species and 2 of 32 saddles came out over 4 kJ/mol lower. The largest fall in a barrier was 41 kJ/mol (13%). The reaction enthalpies moved by a mean of 0.1 kJ/mol (0.04%). That leaves out 1 whose repeat hadn't ended.", "products_less_reactants": {"enthalpy_at_298_K_kJ_per_mol": {"ωB97M-V": 61.1, "PBE0-D3(BJ)": 82.0, "r²SCAN-D4": 116.7, "ωB97M(2)": 88.3, "CCSD(T)": 73.8}, "agreement": "The 5 values agree on its sign. They span 56 kJ/mol, or 91% of ωB97M-V's.", "its_parts_kJ_per_mol": {"ωB97M-V electronic energy": 66.1, "spin–orbit shift": 0.0, "PBE0-D3(BJ) zero-point energy": -6.1, "heating to 298 K": 1.1}, "PBE0-D3(BJ)_entropy_at_298_K_J_per_mol_K": 136, "ωB97M-V_Gibbs_energy_at_1_bar_kJ_per_mol": {"298 K": 21, "500 K": -8, "700 K": -36}, "D3(BJ)_dispersion's_part_of_PBE0's_value_kJ_per_mol": 4.3}, "the_broken_bond_in_PBE0-D3(BJ)": {"ligand": "N2", "distances_Å": {"Cu–N": 1.797}, "bond_order": 0.47, "relaxed_force_constant_N_per_m": 199, "ligand's_intrinsic_charge_e": -0.07, "ligand's_Bader_charge_e": -0.13, "electronic_energy_to_part_the_unrelaxed_fragments_kJ_per_mol": 103, "their_relaxation_afterwards_kJ_per_mol": {"the rest": -16, "the ligand": -1}}, "ceilings_on_the_rate": {"method": "A rough ceiling, as no path was searched: the equilibrium constant, times the rate at which the two products would rejoin if every collision of hard spheres 5 Å across did so, and at most kT/h. A barrier to rejoining, a change of spin or the need to line up makes the real rate lower, perhaps by powers of ten. It's the forward rate alone, in the high-pressure limit, so a small molecule at a reactor's pressure can be far slower, and a surface far faster. The rates aren't checked against measurements, and an error of 10 kJ/mol changes one 8-fold at 300 °C. The methods share their entropies, whose error can be tenfold too, and isn't in the spread.", "200 °C": {"log10_of_the_rate_per_s": {"ωB97M-V": 10.4, "PBE0-D3(BJ)": 8.0, "r²SCAN-D4": 4.2, "ωB97M(2)": 7.4, "CCSD(T)": 9.0}, "spread_across_methods_in_powers_of_ten": 6.1, "in_ωB97M-V": {"set_by": "the products' parting", "ΔH_kJ_per_mol": 59, "log10_of_the_prefactor_of_exp(−ΔH/RT)_per_s": 16.9}}, "300 °C": {"log10_of_the_rate_per_s": {"ωB97M-V": 11.5, "PBE0-D3(BJ)": 9.6, "r²SCAN-D4": 6.5, "ωB97M(2)": 9.0, "CCSD(T)": 10.4}, "spread_across_methods_in_powers_of_ten": 5.1, "in_ωB97M-V": {"set_by": "the products' parting", "ΔH_kJ_per_mol": 58, "log10_of_the_prefactor_of_exp(−ΔH/RT)_per_s": 16.8}}, "400 °C": {"log10_of_the_rate_per_s": {"ωB97M-V": 12.3, "PBE0-D3(BJ)": 10.7, "r²SCAN-D4": 8.0, "ωB97M(2)": 10.2, "CCSD(T)": 11.3}, "spread_across_methods_in_powers_of_ten": 4.3, "in_ωB97M-V": {"set_by": "the products' parting", "ΔH_kJ_per_mol": 57, "log10_of_the_prefactor_of_exp(−ΔH/RT)_per_s": 16.8}}}, "species": [{"species": "Cu(acac)(N2)", "name": "(acetylacetonato)(dinitrogen)copper", "formula": "C5H7CuN2O2", "spin": "singlet", "starts_relaxed": {"by the learned potential": 40, "by DFT, until clearly higher": 1}, "in_PBE0-D3(BJ)": {"bonds_to_the_centre": [{"ligand": "acac", "count": 1, "binds": "by 2 of its 2 possible donor atoms", "distances_Å": {"Cu–O": [1.925, 1.925]}, "sum_of_those_bonds'_orders": 0.46, "ligand's_intrinsic_charge_e": -0.74}, {"ligand": "N2", "count": 1, "distances_Å": {"Cu–N": 1.797}, "bond_order": 0.47, "relaxed_force_constant_N_per_m": 199, "ligand's_intrinsic_charge_e": -0.07}], "angles_degrees": {"N–Cu–O": [131], "O–Cu–O": [97]}, "centre's_charge_e": {"intrinsic": 0.82, "Bader": 0.83}, "dipole_moment_D": 0.64, "highest_filled_level_eV": -6.31, "orbital_gap_eV": 4.86, "zero_point_energy_kJ_per_mol": 316.4, "entropy_at_298_K_J_per_mol_K": 445, "strongest_harmonic_infrared_bands_[cm⁻¹,km/mol]": [[1449, 237], [1507, 196], [1572, 454], [1650, 568], [2380, 385]], "atoms_Å": "Cu 0.000 0.000 0.000; C 2.073 2.479 2.663; C 1.342 1.289 2.110; O 0.957 1.401 0.910; C 1.145 0.176 2.936; C 0.489 -1.008 2.580; C 0.373 -2.105 3.599; O -0.033 -1.260 1.454; H 2.393 2.333 3.693; H 2.944 2.685 2.037; H 1.424 3.355 2.606; H 1.538 0.235 3.941; H -0.683 -2.330 3.762; H 0.838 -1.847 4.549; H 0.836 -3.010 3.202; N -0.656 -0.098 -1.670; N -1.057 -0.160 -2.690"}}, {"species": "Cu(acac)", "name": "(acetylacetonato)copper", "formula": "C5H7CuO2", "spin": "singlet", "spins_tried": ["singlet", "triplet"], "starts_relaxed": {"by the learned potential": 30, "by DFT, until clearly higher": 2}, "in_PBE0-D3(BJ)": {"bonds_to_the_centre": [{"ligand": "acac", "count": 1, "binds": "by 2 of its 2 possible donor atoms", "distances_Å": {"Cu–O": [1.877, 1.877]}, "sum_of_those_bonds'_orders": 0.59, "ligand's_intrinsic_charge_e": -0.72}], "angles_degrees": {"O–Cu–O": [115]}, "centre's_charge_e": {"intrinsic": 0.71, "Bader": 0.69}, "dipole_moment_D": 0.89, "highest_filled_level_eV": -5.9, "orbital_gap_eV": 4.65, "zero_point_energy_kJ_per_mol": 295.5, "entropy_at_298_K_J_per_mol_K": 389, "strongest_harmonic_infrared_bands_[cm⁻¹,km/mol]": [[1438, 440], [1470, 78], [1496, 187], [1552, 335], [1607, 384]], "atoms_Å": "Cu 0.000 0.000 0.000; C -3.545 -0.303 1.868; C -2.378 0.107 1.014; O -1.358 -0.647 1.123; C -2.526 1.251 0.203; C -1.638 1.881 -0.692; C -2.121 3.107 -1.413; O -0.445 1.539 -0.979; H -4.401 0.359 1.760; H -3.230 -0.323 2.913; H -3.837 -1.321 1.603; H -3.492 1.729 0.281; H -1.451 3.939 -1.186; H -3.139 3.381 -1.148; H -2.060 2.933 -2.489"}}, {"species": "N2", "name": "nitrogen", "formula": "N2", "smiles": "N#N", "spin": "singlet"}], "run_times": ["search over shapes, conformers and spins, with the learned potential OrbMol-v2, 3 runs (2 to 17 atoms): 12 to 55 s each on 4 vCPUs (AMD EPYC, Intel Xeon).", "PBE0-D3(BJ) relaxations and vibrations, in the DFT code, 2 runs (15 to 17 atoms): 197 s each on 8 vCPUs (AMD EPYC).", "single points in four functionals, with PBE0's charges and bond orders, in the DFT code, 2 runs (15 to 17 atoms): 113 to 237 s each on 8 vCPUs (AMD EPYC).", "PBE0-D3(BJ) relaxations and vibrations, in the DFT code (2 atoms): 4 s on 4 vCPUs (AMD EPYC).", "single points in four functionals, with PBE0's charges and bond orders, in the DFT code (2 atoms): 9 s on 4 vCPUs (AMD EPYC).", "CCSD(T) in a triple-zeta basis, and MP2 in a quadruple-zeta one, in the DFT code, 2 runs (15 to 17 atoms): 225 to 822 s each on 16 vCPUs (AMD EPYC).", "CCSD(T) in a triple-zeta basis, and MP2 in a quadruple-zeta one, in the DFT code (2 atoms): 3 s on 4 vCPUs (AMD EPYC).", "PBE0-D3(BJ) single points of the two unrelaxed fragments, in the DFT code (15 atoms): 24 s on 4 vCPUs (AMD EPYC)."]}